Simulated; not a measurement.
{"title": "Hf dissolved in TiSi", "series": ["Guests in TiSi, on the Si site", "Guests in TiSi, on the Ti site", "Hf in silicides, on a metal's site", "Hf in silicides, on a non-metal's site"], "method": "Plane-wave PAW DFT in our DFT code, in a neutral periodic cell of the ideal crystal, of fixed size, at 0 K, with no zero-point energy or spin–orbit coupling. The learned potential PET-MAD-S 1.6 proposed starting structures, and gives none of the values. r²SCAN relaxed them with quicker settings: a 2×2×2 k-mesh, a smearing of 0.2 eV, coarser grids, larger cores for a host's late metals, and plane waves that fade out around 390 eV. r²SCAN's energies are single points at those structures, on a 6×6×5 mesh (interpolated from a coarser one) with that cutoff at 390 eV and a search for lower electronic and magnetic states, and are extrapolated from a smearing of 0.1 eV to none. PBEsol, RPBE and optB86b-vdW gave single points on the coarse mesh, with spin only where r²SCAN has moments and with those structures stretched to each one's own lattice, and take r²SCAN's correction for the mesh.", "definitions": "A solution energy is that of putting one guest atom in the crystal, and is positive where that costs energy. The guest comes from hexagonal close-packed Hf. A removed host atom goes to a reservoir at either of two limits. Each is where the host meets that pure element (hexagonal close-packed Ti; diamond-cubic Si) or, if that comes first, where the other element's vacancies cost nothing. Each method has its own limits, which are named as in r²SCAN. These are outer bounds, which ignore antisites, the host's other compounds and any that the guest would form. A relaxation volume is by how much the defect would swell the crystal at a fixed shape (which the bulk modulus also assumes), from the cell's pressure. The strain energy is roughly what that swelling would take off the solution energy, and hasn't been taken off. A route's highest saddle includes the making of any vacancy, and so is its activation energy in equilibrium, along its easiest direction. Routes and sites that aren't listed aren't compared, and may be lower.", "known_errors": "These solution energies haven't been checked against measurements. In compounds, activation energies were on average 51% off the measured ones, and 9 of 10 were too high. That misses our mark for the values. In tests, a final mesh 1.6 times as dense moved 9 solution energies by 0.03 eV on average (0.9% of their size, and 0.06 eV at most). Cells of twice the size moved 15 solution energies by 0.05 eV on average (1.4% of their size, and 0.19 eV at most). VASP in our DFT code's place moved 9 solution energies by 0.01 eV on average (0.3% of their size, and 0.03 eV at most).", "host": {"name": "TiSi", "structure": "FeB type", "space_group": "Pnma (62)", "r²SCAN lattice constants, Å": [6.507, 3.631, 4.99], "r²SCAN bulk modulus, GPa": 155, "supercell": "96 sites, at least 11.91 Å from their images", "formation energy, eV per atom": {"r²SCAN": -0.81, "PBEsol": -0.85, "RPBE": -0.74, "optB86b-vdW": -0.77}, "r²SCAN mean Bader charges, e": {"Ti": 1.26, "Si": -1.26}, "r²SCAN chemical potentials, in eV from the pure elements'": {"Ti-rich": {"Ti": 0.0, "Si": -1.61}, "Si-rich": {"Ti": -1.61, "Si": 0.0}}}, "sites": {"on the Ti site": {"solution energy, eV": {"against pure Ti": {"r²SCAN": 0.07, "PBEsol": 0.1, "RPBE": 0.09, "optB86b-vdW": 0.1}, "Ti-rich": {"r²SCAN": 0.07, "PBEsol": 0.1, "RPBE": 0.09, "optB86b-vdW": 0.1}, "Si-rich": {"r²SCAN": -1.54, "PBEsol": -1.61, "RPBE": -1.39, "optB86b-vdW": -1.45}}, "agreement": "r²SCAN, PBEsol, RPBE and optB86b-vdW put its value against pure Ti from 0.07 to 0.10 eV, a spread of 43% of r²SCAN's value.", "in r²SCAN": {"guest's nearest atoms' distances, Å": {"Si": [2.61, 2.63, 2.63, 2.63, 2.63, 2.76, 2.79], "Ti": [3.19, 3.19, 3.23, 3.23, 3.24, 3.24]}, "guest's Bader charge, e": 1.34, "guest's Bader volume, Å³": 13.9, "guest's moment, μB": 0.0, "relaxation volume, Å³": 4.9, "those distances in the perfect crystal, Å": {"Si": [2.56, 2.57, 2.57, 2.57, 2.57, 2.72, 2.76], "Ti": [3.19, 3.19, 3.23, 3.23, 3.23, 3.23]}, "guest's distance from the site, Å": 0.01, "largest move of a host atom, Å": 0.06, "strain energy of the fixed cell, eV": 0.01, "atoms around the guest (x y z from it, Å)": "Si -0.87 0.00 -2.46; Si -1.47 -1.84 1.17; Si -1.47 1.84 1.17; Si 1.88 -1.84 0.10; Si 1.88 1.84 0.09; Si -0.87 0.00 2.62; Si 2.44 0.00 -1.36; Ti -2.29 -1.82 -1.27; Ti -2.29 1.82 -1.27; Ti 0.98 -1.81 -2.49; Ti 0.98 1.81 -2.49; Ti 0.97 -1.82 2.50; Ti 0.97 1.82 2.50; Ti -3.26 0.00 1.23; Ti 3.27 0.00 1.23"}}, "on the Si site": {"solution energy, eV": {"against pure Si": {"r²SCAN": 3.89, "PBEsol": 3.83, "RPBE": 3.65, "optB86b-vdW": 3.65}, "Ti-rich": {"r²SCAN": 2.28, "PBEsol": 2.12, "RPBE": 2.17, "optB86b-vdW": 2.11}, "Si-rich": {"r²SCAN": 3.89, "PBEsol": 3.83, "RPBE": 3.65, "optB86b-vdW": 3.65}}, "agreement": "r²SCAN, PBEsol, RPBE and optB86b-vdW put its value against pure Si from 3.65 to 3.89 eV, a spread of 6% of r²SCAN's value.", "in r²SCAN": {"guest's nearest atoms' distances, Å": {"Si": [2.6, 2.6, 3.08, 3.31], "Ti": [2.61, 2.62, 2.62, 2.77, 2.77, 2.9, 3.09]}, "guest's Bader charge, e": 0.36, "guest's Bader volume, Å³": 17.8, "guest's moment, μB": 0.28, "relaxation volume, Å³": 12.3, "those distances in the perfect crystal, Å": {"Si": [2.39, 2.39], "Ti": [2.56, 2.57, 2.57, 2.57, 2.57, 2.72, 2.76]}, "guest's distance from the site, Å": 0.38, "largest move of a host atom, Å": 0.37, "strain energy of the fixed cell, eV": 0.05, "atoms around the guest (x y z from it, Å)": "Si -0.47 1.82 1.80; Si -0.47 -1.82 1.80; Ti 1.13 0.00 -2.35; Ti -1.43 -2.06 -0.78; Ti -1.43 2.06 -0.78; Ti 1.94 -1.92 0.49; Ti 1.94 1.92 0.49; Ti -2.29 0.00 1.77; Si -3.02 0.00 -0.64; Ti 0.92 0.00 2.95; Si 3.24 0.00 -0.67"}}}, "compared": {"Ti-rich": {"lowest of these sites": {"r²SCAN": "Ti site", "PBEsol": "Ti site", "RPBE": "Ti site", "optB86b-vdW": "Ti site"}, "each route's highest saddle over the guest on its lowest site, eV": {"by Ti vacancies": {"r²SCAN": 6.88, "PBEsol": 6.94, "RPBE": 6.3, "optB86b-vdW": 6.64}}}, "Si-rich": {"lowest of these sites": {"r²SCAN": "Ti site", "PBEsol": "Ti site", "RPBE": "Ti site", "optB86b-vdW": "Ti site"}, "each route's highest saddle over the guest on its lowest site, eV": {"by Ti vacancies": {"r²SCAN": 5.27, "PBEsol": 5.23, "RPBE": 4.83, "optB86b-vdW": 5.09}}}}, "run_times": ["r²SCAN relaxation of the perfect supercell, in our DFT code (96 atoms): 67 s on 16 vCPUs (AMD EPYC).", "r²SCAN single points at the full cutoff, on the fine mesh with a search for lower electronic states, and on the coarse mesh, in our DFT code, 3 runs (96 atoms): 22 to 45 s each on one H100.", "single points in PBEsol, RPBE, optB86b-vdW, in our DFT code, 3 runs (96 atoms): 9 to 21 s each on one H100.", "relaxations of a reference crystal or molecule in each functional, in our DFT code, 8 runs (2 to 8 atoms): 5 to 53 s each on 8 vCPUs (AMD EPYC).", "a search for single sites' forms with the learned potential PET-MAD-S 1.6, which only proposes structures, 2 runs (96 atoms): 58 to 65 s each on 4 vCPUs (Intel Xeon).", "r²SCAN relaxations of one site, in our DFT code, 2 runs (96 atoms): 49 to 120 s each on 8 vCPUs (AMD EPYC 9755)."]}